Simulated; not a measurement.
{"title": "Electromigration: the electrons' wind on Al as it jumps into a vacancy of Al3Y", "method": "Plane-wave PAW DFT, at 570 eV with a Fermi–Dirac smearing of 0.1 eV and no spin–orbit coupling, in a cell of 96 sites at the cold lattice. r²SCAN relaxed this named jump's ends, from shaken starts, and its path, by a nudged elastic band of five images that also tried three routes to the side, and searched its start and top for lower electronic states. Other routes through the crystal weren't searched here. On a spline through that band, and with no further relaxation, 9 images (half of them by symmetry) gave self-consistent Hamiltonians on 4×4×4 k-points, which the program projected on s, p and d orbitals on 2×2×2. The highest energy is that of a parabola through the top three. The wind is from our own script, and not from that program. It sets each Hamiltonian into the infinite crystal, solves for the scattered waves at the Fermi level (broadened by 0.06 eV) to all orders, fills them as a current would with one relaxation time for all, and sums their work on the atom and its yielding neighbours. Between images it interpolates the Hamiltonians by a cubic, and takes more points of that wherever the force peaks. PBEsol, RPBE and LAK take the same path, scaled to each one's own volume of the crystal, and start from the same spin state. This is a jump in the bulk, whereas atoms in a thin line mostly move along its boundaries and faces. LAK's energies aren't given.", "our tests": "From cells of 64 sites to ones of 108 or 125, r²SCAN's K changed by 1 to 11% for the own atoms of Al, Cu and Mo, by 9 µΩ·cm (over half of a value near zero) for Rh's, and by 40% for Ni in NiAl. From about 100 sites to twice as many, it changed by 7% for that jump and by 4% for one of Al in CuAl2. Twice as many images changed it by 2% or less for Mn in Cu and Nb in Al3Nb, by 3 and 12 µΩ·cm (17% and nearly all, of values near zero) for Ir in IrAl and Rh in RhSi, and by 6 to 48% for Co in Cu, Rh, Ir, W and Co2Si, whose electronic state seems to switch on the way. A band of 11 images changed it by at most 5% in five crooked jumps, and twice the broadening raised Mo's by 11%. On unrelaxed jumps in PBEsol, a rough second route through the program's own linear response gave the force at the top within about 15% in Cu and Al and 35% in Mo. The single relaxation time is untested, and matters most where electrons and holes nearly cancel.", "lab check": "This method missed its lab check. Against 14 firmly measured effective charges times resistivities, nearly all in noble or simple metals, the main method had the wrong sign in 1 (sodium, whose cold cell distorted), and erred by a factor of 1.7 on average, with a wrong sign counted as tenfold. Against 14 less certain ones it had the wrong sign in 4, and the factor was 3.3. In transition metals its sign was wrong in 3 of 4. Most measurements include the direct force, and laboratories differ severalfold. We found none for Ru, Mo, Rh, Ir, W or a compound.", "host": {"formula": "Al3Y", "structure": "D019", "space group": "P6_3/mmc (194)", "a, b and c in r²SCAN, Å": [6.298, 6.298, 4.569]}, "jump": {"sites": "from the Al site to another", "length, Å": 2.78, "in units of a, b and c": [0.14, -0.14, 0.5], "its path, in r²SCAN": "With its copies this jump leads only along chains. By itself it then carries matter only that way, so K along the jump needn't be that of the drift."}, "result": {"about": "K is the current's work over the whole jump, divided by the jump's length, the charge e and the current density. It's negative where the atom is pushed along the electrons' flow, towards the anode, and K over the metal's resistivity is the wind's part of this jump's effective charge Z*. The field's direct force isn't in it. An element's measured Z* combines all the jumps that carry it through the crystal, and a solute's also has the flow of vacancies around it.", "the wind's coefficient K, in µΩ·cm, for a current along the jump": {"r²SCAN": -198, "PBEsol": -179, "RPBE": -199, "LAK": -207}, "K with the Fermi level 0.05 eV lower and higher, in r²SCAN": [-207, -184], "direction": "As calculated, with the current along the jump, the wind pushes it along the electrons' flow in each method, and their range is 14% of their mean. K's real sign may be the opposite, since this method often had the wrong sign against the few, uncertain measurements in transition metals.", "K for other currents, over the jump's length in their direction, in r²SCAN": {"along c": -141, "across c": -315}, "the size of its mean force at 10 MA/cm², in r²SCAN, eV/µm": 0.2, "the highest energy over the start, with no current, eV": {"r²SCAN": 0.9, "PBEsol": 0.83, "RPBE": 0.77}, "rates": {"about": "The common logarithm of (kT/h) exp(−E/kT), per second, for this jump once the vacancy is there, with the highest energy as E. The prefactor is assumed, so it may be a power of ten or two off. In our tests, larger cells changed such barriers by up to 7%, or by up to about 2.5 powers of ten at 105 °C.", "105 °C": {"r²SCAN": 0.9, "PBEsol": 1.8, "RPBE": 2.6}, "400 °C": {"r²SCAN": 6.4, "PBEsol": 6.9, "RPBE": 7.4}}}, "along the path, in r²SCAN": {"the atom's progress along the jump at each image, Å": [0.03, 0.31, 0.65, 1.02, 1.39, 1.75, 2.12, 2.46, 2.76], "energy at each image, eV": [0.0, 0.13, 0.45, 0.77, 0.9, 0.77, 0.45, 0.13, 0.0], "K in each stretch between images, µΩ·cm": [-105, -156, -232, -288, -287, -234, -155, -101], "its nearest atoms in r²SCAN, Å": {"at the start": ["1 Al at 2.72", "1 Al at 2.73", "1 Al at 2.74", "2 Al at 2.78", "1 Y at 3.08", "1 Y at 3.09", "1 Y at 3.14", "1 Y at 3.17"], "at the top": ["2 Al at 2.54", "2 Al at 2.88", "2 Y at 2.94"]}, "the whole defect's resistivity, µΩ·cm per at.%": {"by our script, with Ziman's formula, along the jump": {"at the start": 26.2, "at the middle image": 32.5}, "at the start, as a mean over directions": {"by that formula": 39.6, "by the program's own solver, in r²SCAN": 38.4}}}, "series": ["The electrons' wind on the host atoms in conductors for wiring"], "structures, in r²SCAN": {"crystal": {"primitive vectors, Å": [[0.0, 0.0, 4.5685], [6.2984, 0.0, 0.0], [-3.1492, 5.4545, 0.0]], "atoms, Å": ["Y 0 3.6364 1.1421", "Y 3.1492 1.8182 3.4264", "Al 0 1.5817 3.4264", "Al 1.7794 4.6637 3.4264", "Al -1.7794 4.6637 3.4264", "Al 3.1492 3.8728 1.1421", "Al 1.3698 0.7909 1.1421", "Al 4.9286 0.7909 1.1421"], "supercell, in primitive vectors": [[0, 2, 0], [0, 0, 2], [3, 0, 0]]}, "the jump's two sites, Å": [[0.0, 1.5817, 3.4264], [1.3698, 0.7909, 5.7106]], "the atom and its nearest at the start, from its first site": ["Al 0.012 -0.006 0.023", "Al 1.371 -2.36 0.021", "Al -1.336 -0.745 2.284", "Al -1.37 -2.371 0.002", "Al -1.352 -0.785 -2.265", "Al 1.379 -0.788 -2.271", "Y -0.019 2.09 2.284", "Y -0.002 2.057 -2.278", "Y 3.147 0.236 0.04", "Y -3.15 0.243 -0.008", "Al 1.78 3.082 0.005", "Al -1.787 3.082 0", "Al 0.054 -3.157 2.284", "Al 0.014 -3.151 -2.265", "Al 3.145 2.278 -2.27", "Al 3.145 2.314 2.285", "Al -3.152 2.283 2.284", "Al 0.012 -0.006 4.549", "Al -3.152 2.291 -2.29", "Al 0.016 0.004 -4.568", "Y -3.116 -3.381 2.285"], "the atom and its nearest at the top, from its first site": ["Al 0.652 -0.457 1.148", "Al 1.507 -2.511 -0.08", "Al -1.561 -0.74 2.364", "Al 0.034 -3.038 2.262", "Al -1.279 -2.275 0.021", "Y -0.041 2.148 2.309", "Y 3.25 0.247 -0.025", "Al -0.01 -0.004 4.526", "Al 1.372 -0.804 -2.243", "Al 3.148 2.305 2.274", "Al 1.791 3.087 0.011", "Al 1.344 -2.344 4.562", "Al -1.334 -0.798 -2.278", "Y 3.157 -3.396 2.306", "Y -3.152 0.247 -0.023", "Y 3.133 0.229 4.51", "Y 0.001 2.037 -2.223", "Al -1.396 -2.357 4.579", "Al 0.024 -3.177 -2.296", "Al 4.954 -0.802 2.275", "Al -1.803 3.1 0.01"]}, "run_times": ["r²SCAN relaxation of the perfect crystal (8 atoms): 15 s on 8 vCPUs (AMD EPYC).", "r²SCAN relaxations and nudged elastic band in the DFT code (95 atoms): 2,620 s on 16 vCPUs (Intel Xeon 6975P-C).", "r²SCAN single points along a jump, with their models in local orbitals, in the DFT code (95 atoms): 1,146 s on 32 vCPUs (AMD EPYC).", "PBEsol stresses of the perfect crystal, for its volume, in the DFT code (8 atoms): 25 s on 8 vCPUs (AMD EPYC).", "PBEsol single points along a jump, with their models in local orbitals, in the DFT code (95 atoms): 1,477 s on 32 vCPUs (AMD EPYC 9755).", "RPBE stresses of the perfect crystal, for its volume, in the DFT code (8 atoms): 26 s on 8 vCPUs (AMD EPYC).", "RPBE single points along a jump, with their models in local orbitals, in the DFT code (95 atoms): 3,000 s on 32 vCPUs (Intel Xeon).", "LAK stresses of the perfect crystal, for its volume, in the DFT code (8 atoms): 49 s on 8 vCPUs (Intel Xeon).", "LAK single points along a jump, with their models in local orbitals, in the DFT code (95 atoms): 2,569 s on 32 vCPUs (Intel Xeon).", "r²SCAN residual resistivity in the DFT code (95 atoms): 161 s on 16 vCPUs (AMD EPYC)."]}